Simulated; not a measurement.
{"series": "The ions of WH2Fₙ, in the gas", "what_changes": "the number of F ligands, n", "about": "These values are gathered from the members' own records, and the series may have further members that aren't given here. A pair of members is compared in the methods that have both. The methods disagree on it if two put it in opposite orders, each by more than any stated margin, and it's otherwise too close to tell if one is within that margin. Signs are counted likewise. A percentage is null where the mean size is within the margin. Agreement between methods doesn't show that they're right.", "quantities": [{"quantity": "the vertical ionisation energy, in eV", "methods_and_checks": ["Single points in PySCF, in a triple-zeta basis with diffuse functions (quadruple zeta for CCSD(T)), on ωB97X-D3(BJ) structures, with a shared spin–orbit shift and, unless the value is vertical, zero-point energy. A member may never have been made. The check that follows covers only the members that are marked as within it. On 24 measured vertical ionisation energies of transition metals' compounds (d⁰ and d¹⁰ halides and oxides, metallocenes and two carbonyls), ωB97M-V is off by a mean of 0.22 eV (2.3%), which passes the limit of 5% that was set beforehand, as do its trends."], "members": [{"member": "WH2", "ωB97M-V": 8.28, "PBE0-D3(BJ)": 8.41, "r²SCAN-D4": 8.47, "B2GP-PLYP-D3(BJ)": 8.25, "CCSD(T)": 8.28}, {"member": "WH2F", "ωB97M-V": 8.71, "PBE0-D3(BJ)": 8.77, "r²SCAN-D4": 8.74, "B2GP-PLYP-D3(BJ)": 8.67, "CCSD(T)": 8.7}, {"member": "WH2F2", "note": "The singlet of WH2F2 lies too close to its triplet to be sure of its spin.", "ωB97M-V": 8.85, "PBE0-D3(BJ)": 8.85, "r²SCAN-D4": 8.74, "B2GP-PLYP-D3(BJ)": 8.76, "CCSD(T)": 8.77}, {"member": "WH2F3", "ωB97M-V": 9.05, "PBE0-D3(BJ)": 8.97, "r²SCAN-D4": 8.73, "B2GP-PLYP-D3(BJ)": 8.89, "CCSD(T)": 8.9}, {"member": "WH2F4", "ωB97M-V": 11.99, "PBE0-D3(BJ)": 11.78, "r²SCAN-D4": 11.48, "B2GP-PLYP-D3(BJ)": 11.86, "CCSD(T)": 11.98}], "agreement": {"margin": 0.05, "all methods": {"on_each_member's_sign": {"agree": 5, "disagree": 0}, "on_each_pair's_order": {"agree": 7, "disagree": 0, "too_close_to_tell": 3}}, "PBE0-D3(BJ) against ωB97M-V": {"on_each_member's_sign": {"agree": 5, "disagree": 0}, "on_each_pair's_order": {"agree": 10, "disagree": 0}, "mean_difference": -0.02, "mean_absolute_difference_as_percent_of_the_mean_size": 1.0, "mean_absolute_difference_in_changes_between_members_as_percent_of_their_mean_size": 10.6}, "r²SCAN-D4 against ωB97M-V": {"on_each_member's_sign": {"agree": 5, "disagree": 0}, "on_each_pair's_order": {"agree": 7, "disagree": 0, "too_close_to_tell": 3}, "mean_difference": -0.144, "mean_absolute_difference_as_percent_of_the_mean_size": 2.5, "mean_absolute_difference_in_changes_between_members_as_percent_of_their_mean_size": 22.6}, "B2GP-PLYP-D3(BJ) against ωB97M-V": {"on_each_member's_sign": {"agree": 5, "disagree": 0}, "on_each_pair's_order": {"agree": 10, "disagree": 0}, "mean_difference": -0.09, "mean_absolute_difference_as_percent_of_the_mean_size": 1.0, "mean_absolute_difference_in_changes_between_members_as_percent_of_their_mean_size": 4.5}, "CCSD(T) against ωB97M-V": {"on_each_member's_sign": {"agree": 5, "disagree": 0}, "on_each_pair's_order": {"agree": 10, "disagree": 0}, "mean_difference": -0.05, "mean_absolute_difference_as_percent_of_the_mean_size": 0.5, "mean_absolute_difference_in_changes_between_members_as_percent_of_their_mean_size": 4.8}}}, {"quantity": "the adiabatic ionisation energy, in eV", "methods_and_checks": ["Single points in PySCF, in a triple-zeta basis with diffuse functions (quadruple zeta for CCSD(T)), on ωB97X-D3(BJ) structures, with a shared spin–orbit shift and, unless the value is vertical, zero-point energy. A member may never have been made. Each ion has the lowest form that any start reached. Other isomers weren't searched for, and may lie lower. The check that follows covers only the members that are marked as within it. On 23 measured adiabatic ionisation energies of transition metals' compounds (small oxides, carbonyls, Cp compounds and three monofluorides), ωB97M-V is off by a mean of 0.22 eV (2.9%), which passes the limit of 5% that was set beforehand, as do its trends."], "members": [{"member": "WH2", "note": "WH2⁺ has 1 new H–H contact at a bonding distance (0.80 Å). So this value isn't comparable with an intact ion's.", "ωB97M-V": 8.31, "PBE0-D3(BJ)": 8.33, "r²SCAN-D4": 8.42, "B2GP-PLYP-D3(BJ)": 8.26, "CCSD(T)": 8.2}, {"member": "WH2F", "ωB97M-V": 8.51, "PBE0-D3(BJ)": 8.54, "r²SCAN-D4": 8.51, "B2GP-PLYP-D3(BJ)": 8.46, "CCSD(T)": 8.51}, {"member": "WH2F2", "note": "The singlet of WH2F2 lies too close to its triplet to be sure of its spin.", "ωB97M-V": 8.32, "PBE0-D3(BJ)": 8.31, "r²SCAN-D4": 8.22, "B2GP-PLYP-D3(BJ)": 8.24, "CCSD(T)": 8.27}, {"member": "WH2F3", "ωB97M-V": 8.68, "PBE0-D3(BJ)": 8.58, "r²SCAN-D4": 8.4, "B2GP-PLYP-D3(BJ)": 8.55, "CCSD(T)": 8.6}, {"member": "WH2F4", "note": "WH2F4⁺ has 1 new H–H contact at a bonding distance (0.76 Å). So this value isn't comparable with an intact ion's.", "ωB97M-V": 8.76, "PBE0-D3(BJ)": 8.78, "r²SCAN-D4": 8.83, "B2GP-PLYP-D3(BJ)": 8.74, "CCSD(T)": 8.83}], "agreement": {"margin": 0.05, "all methods": {"on_each_member's_sign": {"agree": 5, "disagree": 0}, "on_each_pair's_order": {"agree": 7, "disagree": 2, "too_close_to_tell": 1}}, "PBE0-D3(BJ) against ωB97M-V": {"on_each_member's_sign": {"agree": 5, "disagree": 0}, "on_each_pair's_order": {"agree": 8, "disagree": 0, "too_close_to_tell": 2}, "mean_difference": -0.008, "mean_absolute_difference_as_percent_of_the_mean_size": 0.4, "mean_absolute_difference_in_changes_between_members_as_percent_of_their_mean_size": 23.0}, "r²SCAN-D4 against ωB97M-V": {"on_each_member's_sign": {"agree": 5, "disagree": 0}, "on_each_pair's_order": {"agree": 7, "disagree": 1, "too_close_to_tell": 2}, "mean_difference": -0.04, "mean_absolute_difference_as_percent_of_the_mean_size": 1.3, "mean_absolute_difference_in_changes_between_members_as_percent_of_their_mean_size": 75.4}, "B2GP-PLYP-D3(BJ) against ωB97M-V": {"on_each_member's_sign": {"agree": 5, "disagree": 0}, "on_each_pair's_order": {"agree": 9, "disagree": 0, "too_close_to_tell": 1}, "mean_difference": -0.066, "mean_absolute_difference_as_percent_of_the_mean_size": 0.8, "mean_absolute_difference_in_changes_between_members_as_percent_of_their_mean_size": 19.8}, "CCSD(T) against ωB97M-V": {"on_each_member's_sign": {"agree": 5, "disagree": 0}, "on_each_pair's_order": {"agree": 9, "disagree": 0, "too_close_to_tell": 1}, "mean_difference": -0.034, "mean_absolute_difference_as_percent_of_the_mean_size": 0.7, "mean_absolute_difference_in_changes_between_members_as_percent_of_their_mean_size": 34.9}}}, {"quantity": "the adiabatic electron affinity, in eV", "methods_and_checks": ["Single points in PySCF, in a triple-zeta basis with diffuse functions (quadruple zeta for CCSD(T)), on ωB97X-D3(BJ) structures, with a shared spin–orbit shift and, unless the value is vertical, zero-point energy. A member may never have been made. Each ion has the lowest form that any start reached. Other isomers weren't searched for, and may lie lower. The check that follows covers only the members that are marked as within it. On 36 measured adiabatic electron affinities of transition metals' compounds (mostly oxides and carbonyls, with only two halides), ωB97M-V is off by a mean of 0.20 eV (9.8%), which passes the limit of 12% that was set beforehand, as do its trends."], "members": [{"member": "WH2", "ωB97M-V": 0.74, "PBE0-D3(BJ)": 0.75, "r²SCAN-D4": 0.72, "B2GP-PLYP-D3(BJ)": 0.64, "CCSD(T)": 0.8}, {"member": "WH2F", "ωB97M-V": 1.0, "PBE0-D3(BJ)": 1.05, "r²SCAN-D4": 1.01, "B2GP-PLYP-D3(BJ)": 0.97, "CCSD(T)": 1.1}, {"member": "WH2F2", "note": "The singlet of WH2F2 lies too close to its triplet to be sure of its spin. The doublet of WH2F2⁻ lies too close to its quartet to be sure of its spin.", "ωB97M-V": 0.92, "PBE0-D3(BJ)": 0.92, "r²SCAN-D4": 0.87, "B2GP-PLYP-D3(BJ)": 0.87, "CCSD(T)": 0.98}, {"member": "WH2F3", "note": "The triplet of WH2F3⁻ lies too close to its singlet to be sure of its spin. In ωB97M-V, WH2F3⁻ is a mixture of spins (⟨S²⟩ is 0.32, against 0.00 for a pure singlet), and no energy is corrected for that.", "ωB97M-V": 2.23, "PBE0-D3(BJ)": 2.05, "r²SCAN-D4": 2.05, "B2GP-PLYP-D3(BJ)": 2.12, "CCSD(T)": 2.27}, {"member": "WH2F4", "ωB97M-V": 2.65, "PBE0-D3(BJ)": 2.47, "r²SCAN-D4": 2.28, "B2GP-PLYP-D3(BJ)": 2.53, "CCSD(T)": 2.64}], "agreement": {"margin": 0.05, "all methods": {"on_each_member's_sign": {"agree": 5, "disagree": 0}, "on_each_pair's_order": {"agree": 10, "disagree": 0}}, "PBE0-D3(BJ) against ωB97M-V": {"on_each_member's_sign": {"agree": 5, "disagree": 0}, "on_each_pair's_order": {"agree": 10, "disagree": 0}, "mean_difference": -0.06, "mean_absolute_difference_as_percent_of_the_mean_size": 5.6, "mean_absolute_difference_in_changes_between_members_as_percent_of_their_mean_size": 12.7}, "r²SCAN-D4 against ωB97M-V": {"on_each_member's_sign": {"agree": 5, "disagree": 0}, "on_each_pair's_order": {"agree": 10, "disagree": 0}, "mean_difference": -0.122, "mean_absolute_difference_as_percent_of_the_mean_size": 8.4, "mean_absolute_difference_in_changes_between_members_as_percent_of_their_mean_size": 17.9}, "B2GP-PLYP-D3(BJ) against ωB97M-V": {"on_each_member's_sign": {"agree": 5, "disagree": 0}, "on_each_pair's_order": {"agree": 10, "disagree": 0}, "mean_difference": -0.082, "mean_absolute_difference_as_percent_of_the_mean_size": 5.4, "mean_absolute_difference_in_changes_between_members_as_percent_of_their_mean_size": 4.7}, "CCSD(T) against ωB97M-V": {"on_each_member's_sign": {"agree": 5, "disagree": 0}, "on_each_pair's_order": {"agree": 10, "disagree": 0}, "mean_difference": 0.05, "mean_absolute_difference_as_percent_of_the_mean_size": 3.6, "mean_absolute_difference_in_changes_between_members_as_percent_of_their_mean_size": 4.7}}}, {"quantity": "the peak of the total cross section for ionisation by electrons, in Å²", "methods_and_checks": ["The binary-encounter-Bethe (BEB) model, on PySCF's Hartree–Fock orbitals with its threshold moved to DFT's ionisation energy, or on G₀W₀'s levels from ωB97X-D3(BJ). Both have core potentials beyond Ne. On 1 measured peak cross section of a transition metal's compound, BEB on Hartree–Fock's levels is off by 0.30 Å² (2.0%), but that is too few to judge."], "members": [{"member": "WH2", "BEB on Hartree–Fock's levels": 7.44, "BEB on G₀W₀'s levels": 8.04}, {"member": "WH2F", "BEB on Hartree–Fock's levels": 6.77, "BEB on G₀W₀'s levels": 7.86}, {"member": "WH2F2", "note": "The singlet of WH2F2 lies too close to its triplet to be sure of its spin.", "BEB on Hartree–Fock's levels": 7.03, "BEB on G₀W₀'s levels": 8.34}, {"member": "WH2F3", "BEB on Hartree–Fock's levels": 7.52, "BEB on G₀W₀'s levels": 9.0}, {"member": "WH2F4", "BEB on Hartree–Fock's levels": 8.0, "BEB on G₀W₀'s levels": 9.73}], "agreement": {"BEB on G₀W₀'s levels against BEB on Hartree–Fock's levels": {"on_each_member's_sign": {"agree": 5, "disagree": 0}, "on_each_pair's_order": {"agree": 9, "disagree": 1}, "mean_difference": 1.24, "mean_absolute_difference_as_percent_of_the_mean_size": 16.9, "mean_absolute_difference_in_changes_between_members_as_percent_of_their_mean_size": 89.8}}}, {"quantity": "the mean static electronic polarisability, in Å³", "methods_and_checks": ["ωB97M-V without its VV10 term, in PySCF, with all electrons in x2c-TZVPPall and diffuse functions. The polarisability is the electronic part alone, from the dipole in small static fields. The check that follows covers only the members that are marked as within it. On 16 measured polarisabilities (of hydrides, halides, three metallocenes and OsO4), ωB97M-V is off by a mean of 0.31 Å³ (3.6%), which passes the limit of 6% that was set beforehand, as do its trends."], "members": [{"member": "WH2", "ωB97M-V": 8.4}, {"member": "WH2F", "ωB97M-V": 6.96}, {"member": "WH2F2", "note": "The singlet of WH2F2 lies too close to its triplet to be sure of its spin.", "ωB97M-V": 6.32}, {"member": "WH2F3", "ωB97M-V": 6.43}, {"member": "WH2F4", "ωB97M-V": 6.78}]}]}